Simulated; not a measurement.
{"defect": "Zn in place of Al", "place": "1.5 Å into the amorphous Al₂O₃ from interface 1, amorphous InGa₃Zn₂O₈ under amorphous Al₂O₃", "stack": "amorphous Al₂O₃ on amorphous InGa₃Zn₂O₈", "series": ["Zn on the Al site of amorphous Al₂O₃ in a stack of amorphous Al₂O₃ on amorphous InGa₃Zn₂O₈, by its depth at interface 1, amorphous InGa₃Zn₂O₈ under amorphous Al₂O₃"], "model": "The clean cell has 270 atoms and is 11.0 × 11.0 Å in the plane. It repeats 14 Å of amorphous InGa₃Zn₂O₈ and 11 Å of amorphous Al₂O₃, with no vacuum. The periodic stack has 14 Å of amorphous InGa₃Zn₂O₈ and 11 Å of amorphous Al₂O₃, with two abrupt interfaces and no hydrogen. Both glasses were melted and quenched together, with walls to keep their cations from mixing, on the learned potential NEP89, and then annealed on the learned potential PET-MAD, while a restraint kept the layers from polarising along the normal. This one was chosen from 8 that r²SCAN relaxed, by their energies, gaps, built-in fields and odd coordinations. It was quenched as InGaZnO₄, and Ga then replaced half of the In, evenly in depth and on the sites with fewer neighbours. r²SCAN aged it by keeping whichever of 1022 local disturbances lowered it, and relaxed its atoms and its period at a fixed area. The glass rearranged on that replacement, with atoms moving by up to 2.2 Å, so a site may have other neighbours than in the InGaZnO₄ stack. It is one model of many possible local structures.", "method": "Plane-wave PAW DFT in our DFT code, with waves that fade out about a cutoff of 510 eV and end at 561, the one k-point (¼, ¼, ¼) and 0.01 eV of Gaussian smearing. The meta-GGA r²SCAN and the screened hybrid HSE06 each relaxed all the atoms, at a fixed lattice. The learned potential PET-MAD, which knows no charge, relaxed 50 starts near this site and proposed 16 forms. Rough neutral single points, and then the relaxed states' orbitals, suggested which charges could be stable with the Fermi level between about 0.0 and 4.5 eV on HSE06's scale below. No charge past ±4 was tried, nor past ±2 in a cell that differs from the clean one only by an O atom or an added H. r²SCAN relaxed the likeliest forms, and some that were built by rule, with the charge 0 or −1. In each charge that it held, it also relaxed any new form among the lowest two that another learned potential found from those forms and 32 or more distortions. That search had two rounds, whose starts and forms are counted together, repeats included. The second had more and other distortions, and handed up to twice as many forms to r²SCAN. HSE06 relaxed the lowest of them and further starts, with the charge +1, 0 or −1. Each charge's lowest state was then solved again, in every functional, with a free spin and a search for lower electronic states. A charge counts only if it stays at the defect. Its periodic images are removed by this study's own solution of Komsa and Pasquarello's model, with a Gaussian charge and a fitted dipole between layers of calculated permittivity, lined up at the far atoms. As a check, HSE06 relaxed each state again in a cell of twice the area, without that search. A layer's band edges are calculated apart, in the same functional on a k-mesh, and lined up by the potential at its inner atoms. They are the bulk material's, and lack a thin layer's confinement, though a monolayer's are those of the lone sheet. A crystal's have r²SCAN's shift from spin–orbit coupling, which nothing else has, and a glass's lie in the tails of its bands. No energy has vibrations or temperature.", "known_errors": "Against 10 measured levels of dangling bonds at Si and SiC under SiO₂, HSE06 was 0.58 eV off on average (28% of the gap). That failed our check, as it did no better between like cases than predicting no change. On Si its +1/0 levels were on average 0.31 eV too low (28%), and its 0/−1 levels 0.13 eV too high (12%). On SiC those of a C adatom over a second-layer C, which may not be the measured centre, were 2.01 eV too high (62%). Against 46 measured levels of main-group defects in bulk crystals, placed in the middle of such stacks' channels, HSE06 gave a value for 43, and was 0.13 eV off on average (7% of the gap). That missed our marks, but beat predicting no change between like cases. Against 24 measured levels of transition metals placed likewise, HSE06 was 0.18 eV off on average (13% of the gap). That passed our check. Against 9 measured levels in insulators, which are less surely assigned, HSE06 gave a value for 7, and was 0.54 eV off on average (8% of the insulator's calculated gap), mostly too low. That missed our marks, but beat predicting no change between like cases. Against 36 measured valence offsets at insulators, HSE06 was 0.73 eV off on average (36% of their size), mostly too low. That missed our marks, but beat predicting no change between like cases. HSE06's isotropic hyperfine couplings were a median of 22% from 9 measured ones. That missed our marks, but beat predicting no change between like cases. A 4×4 k-mesh moved r²SCAN's formation energies of seven defects by up to 0.03 eV (about 1%) in a stack on Si that is 12 Å wide, and a Si vacancy's by 0.18 eV (about 5%) in one of 11 Å. The search for forms had one round unless the method says two, and it can miss a lower one, above all in a glass. After one round, a harder search put some charge over 0.1 eV lower in r²SCAN in 18 of 70 random defects, by 0.55 eV on average (19% of those formation energies) and up to 1.3. After two, a third round did so in 8 of 50 others, by 0.47 eV on average (23% of those formation energies) and up to 1.0. A state with fewer than two unpaired electrons had our DFT code's light search for lower electronic states, and its standard one lowered none of 180 such states. In 139 defects, VASP's r²SCAN levels on the same structures differed by 0.02 eV on average (0.8% of the first layer's HSE06 gap).", "notes": ["The defect may have further levels in its own layer's wider gap, since a charge whose orbital lies in the bands of amorphous InGa₃Zn₂O₈ can't be kept on it here.", "A level within about 1 eV of an edge of amorphous Al₂O₃ may be that of a carrier which the glass traps by itself, beside the defect.", "In HSE06 the valence band of amorphous Al₂O₃ reaches into the gap of amorphous InGa₃Zn₂O₈, to 0.29 eV, so a level or a Fermi level under that lies in that band."], "conventions": "Edges, levels and orbitals count from each functional's own valence edge of amorphous InGa₃Zn₂O₈, where that layer comes nearest to the defect. A formation energy has the Fermi level there, and exchanges atoms with hcp Zn and fcc Al. A solid element has its r²SCAN structure, a dense k-mesh, and no spin unless it's Cr, Mn, Fe, Co or Ni. A hybrid's energy for a metal is a doubtful zero, as the program often warned there of an unstable state, and its search lowered Co and Ni by 0.1 to 0.3 eV an atom. Atoms keep their numbers in the clean stack. The near atoms' places count from the defect's centre, with z across the layers. Each is at its periodic image nearest that, so a bond may cross the cell's edge. An IAO charge is an atom's charge in our DFT code's intrinsic atomic orbitals. A distortion includes any shift of whole layers against each other, which so small a cell can exaggerate.", "the_site_in_the_clean_stack_in_HSE06": {"atoms": [{"atom": "Al182", "bonds_angstrom": ["O 1.794", "O 1.794", "O 1.818", "O 1.828"], "bond_angles_degrees": [82.0, 95.1, 110.1, 112.1, 126.5, 135.4], "iao_charge": 1.37}]}, "band_edges_eV": {"HSE06": {"amorphous InGa₃Zn₂O₈": {"valence": 0.0, "conduction": 2.86}, "amorphous Al₂O₃": {"valence": 0.29, "conduction": 5.72}}, "HISS": {"amorphous InGa₃Zn₂O₈": {"valence": 0.0, "conduction": 3.81}, "amorphous Al₂O₃": {"valence": 0.23, "conduction": 6.73}}, "TASK": {"amorphous InGa₃Zn₂O₈": {"valence": 0.0, "conduction": 2.71}, "amorphous Al₂O₃": {"valence": 0.18, "conduction": 6.3}}, "r²SCAN": {"amorphous InGa₃Zn₂O₈": {"valence": 0.0, "conduction": 1.71}, "amorphous Al₂O₃": {"valence": 0.22, "conduction": 4.6}}}, "lowest held charges as the Fermi level rises through the gap of amorphous InGa₃Zn₂O₈": {"HSE06": ["0", "−1"], "HISS": ["0", "−1"], "TASK": ["−1"], "r²SCAN": ["−1"]}, "charge_transition_levels": [{"charges": "0/−1", "eV": {"HSE06": 0.73, "HISS": 1.18, "TASK": -0.15}, "against amorphous InGa₃Zn₂O₈": {"in the gap": ["HSE06", "HISS"], "under the valence edge": ["TASK"]}, "in_HSE06": {"both_charges_can_be_the_lowest": true, "note": "The two charges differ in their bonds, so the distortion and any relaxation energy include that rebonding, which may have a barrier.", "from the edges of amorphous InGa₃Zn₂O₈, eV": {"over_valence": 0.73, "under_conduction": 2.13}, "from the edges of amorphous Al₂O₃, eV": {"over_valence": 0.45, "under_conduction": 4.99}, "at the fixed atoms of charge 0": {"vertical_level_eV": 2.62, "relaxation_energy_eV": 1.88}, "eV in a cell of twice the area": 0.77}}], "charge_states": [{"charge": "0", "formation_energy_eV": {"HSE06": 5.77, "HISS": 6.02}, "in_HSE06": {"net_spin_moment_mu_B": 1, "atoms": [{"atom": "Zn271", "bonds_angstrom": {"O113": 1.882, "O62": 1.921, "O210": 1.947}, "bond_angles_degrees": [96.8, 113.8, 149.0], "iao_charge": 1.56}, {"atom": "O115", "bonds_angstrom": {"Al157": 1.865, "Al146": 1.89}, "bond_angles_degrees": [174.2], "iao_charge": -0.52, "iao_charge_in_the_clean_stack": -0.89}], "new_bonds_angstrom": {"O62–Zn271": 1.92, "O113–Zn271": 1.88, "O210–Zn271": 1.95}, "largest_move_of_a_host_atom_angstrom": {"within 5 Å": 0.44, "beyond": 0.09}, "hirshfeld_spins": {"O115": 0.74, "O270": 0.15}, "hyperfine_couplings_MHz": [{"atom": "O115", "isotope": "O-17", "isotropic": -51.5, "principal_values": [-296.0, 70.3, 71.3]}, {"atom": "O270", "isotope": "O-17", "isotropic": -29.2, "principal_values": [-84.2, -1.7, -1.5]}, {"atom": "Al157", "isotope": "Al-27", "isotropic": -23.9, "principal_values": [-24.8, -24.8, -22.1]}, {"atom": "Al146", "isotope": "Al-27", "isotropic": -23.0, "principal_values": [-24.4, -24.1, -20.4]}], "localised_orbitals": [{"eV": 1.92, "spin": "down", "filling": 0.0, "share_on_the_near_atoms": 0.74, "largest_shares": {"O115": 0.7, "O270": 0.14}}], "included_correction_for_periodic_images_eV": 0.0, "near_atoms_angstrom": {"Zn271": [0.0, 0.0, 0.0], "O113": [1.38, 1.28, -0.07], "O62": [-1.63, -0.7, -0.72], "O210": [0.04, -1.1, 1.6], "O134": [0.51, -2.13, -0.79], "O115": [-0.76, 2.41, 0.87], "O98": [-2.29, 0.19, 1.75], "O84": [-0.5, 1.64, -2.43], "Al171": [0.8, -2.68, 1.01], "Al179": [-1.25, -2.18, -1.63], "Al169": [2.73, 0.94, -1.11], "Al154": [-1.63, -1.78, 1.95], "Al146": [1.04, 2.9, 0.59], "Al192": [-3.11, -0.43, 0.21], "O105": [2.59, -0.49, -2.07], "Al149": [2.15, -2.1, -1.51], "O82": [2.89, -1.87, 0.44], "Al157": [-2.52, 1.98, 1.33]}}, "change of HSE06's formation energy in a cell of twice the area, eV": -0.06}, {"charge": "−1", "formation_energy_eV": {"HSE06": 6.5, "HISS": 7.2, "r²SCAN": 5.7}, "in_HSE06": {"net_spin_moment_mu_B": 0, "atoms": [{"atom": "Zn271", "bonds_angstrom": {"O113": 1.913, "O62": 1.964, "O210": 1.969, "O115": 2.106}, "bond_angles_degrees": [76.8, 92.3, 111.5, 114.4, 123.2, 142.3], "iao_charge": 1.56}, {"atom": "Al146", "bonds_angstrom": {"O113": 1.769, "O115": 1.788, "O225": 1.81, "O133": 1.855}, "bond_angles_degrees": [89.3, 90.8, 97.4, 102.4, 106.8, 162.8], "iao_charge": 1.33, "iao_charge_in_the_clean_stack": 1.35}, {"atom": "O213", "bonds_angstrom": {"Al167": 1.776, "Al189": 1.885, "Al186": 1.946}, "bond_angles_degrees": [93.9, 113.9, 116.7], "iao_charge": -0.88, "iao_charge_in_the_clean_stack": -0.85}], "new_bonds_angstrom": {"O62–Zn271": 1.96, "O113–Zn271": 1.91, "O115–Zn271": 2.11, "O210–Zn271": 1.97}, "broken_bonds_angstrom": {"Al146–O213": 2.52}, "largest_move_of_a_host_atom_angstrom": {"within 5 Å": 0.27, "beyond": 0.09}, "included_correction_for_periodic_images_eV": 0.11, "near_atoms_angstrom": {"Zn271": [-0.16, 0.3, 0.2], "O62": [-1.62, -0.69, -0.67], "O210": [0.05, -1.08, 1.59], "O113": [1.43, 1.29, -0.18], "O134": [0.52, -2.2, -0.84], "O115": [-0.72, 2.28, 0.62], "O98": [-2.27, 0.22, 1.77], "Al171": [0.83, -2.63, 0.97], "Al179": [-1.21, -2.14, -1.6], "O84": [-0.49, 1.68, -2.51], "Al146": [0.94, 2.9, 0.36], "Al154": [-1.61, -1.77, 1.93], "Al169": [2.76, 0.92, -1.18], "Al192": [-3.11, -0.39, 0.24], "Al149": [2.15, -2.11, -1.56], "O105": [2.66, -0.52, -2.12], "O82": [2.86, -1.88, 0.44], "O225": [0.75, 3.92, -1.12], "Al189": [1.83, 1.27, 3.55], "O213": [1.33, 2.95, 2.85], "O133": [2.64, 3.58, 0.65], "Al186": [3.15, 3.44, 2.37], "Al167": [0.55, 4.08, 3.98]}}, "change of HSE06's formation energy in a cell of twice the area, eV": -0.01}], "to_add_to_HSE06's_formation_energies_eV": {"with Al from amorphous Al₂O₃ that is in equilibrium with the element O": -7.49}, "charges_tried_and_not_held": {"HSE06": {"+1": "a hole lay in the stack's own filled states, wholly or in part"}, "r²SCAN": {"0": "the charge or a change of bonds went elsewhere in the stack"}}, "agreement_of_the_functionals": {"formation_energies_of_one_sign": "2 of 2"}, "run_times": ["r²SCAN relaxation in our DFT code, 7 runs (270 atoms): 85 to 1,944 s each on 16 vCPUs (AMD EPYC, Intel Xeon).", "search of the defect's forms with the learned potential PET-MAD, 2 runs (270 atoms): 231 to 297 s each on 16 vCPUs (AMD EPYC).", "r²SCAN single point with a search for lower states in our DFT code, 2 runs (270 atoms): 137 to 171 s each on 16 vCPUs (AMD EPYC).", "r²SCAN rough single points on the proposed forms in our DFT code, 2 runs (270 atoms): 112 to 113 s each on 16 vCPUs (AMD EPYC).", "relaxations with a learned potential, and not DFT, 2 runs (270 atoms): 8 to 24 s each on one shared H100.", "HSE06 relaxation in our DFT code, 2 runs (270 to 540 atoms): 25 to 29 s each on one H200.", "HSE06 single point with a search for lower states in our DFT code (270 atoms): 588 s on 32 vCPUs (AMD EPYC).", "HSE06 relaxation in our DFT code, 2 runs (270 atoms): 369 to 5,068 s each on 16 vCPUs (Intel Xeon).", "HSE06 relaxation in our DFT code (270 atoms): 2,272 s on 32 vCPUs (AMD EPYC).", "HSE06 relaxation in our DFT code, 3 runs (270 to 540 atoms): 36 to 137 s each on one H100.", "HSE06 single point with a search for lower states in our DFT code, 3 runs (270 atoms): 37 to 52 s each on one H100.", "HISS single point with a search for lower states in our DFT code, 2 runs (270 atoms): 53 to 77 s each on one H100.", "HISS single point with a search for lower states in our DFT code (270 atoms): 559 s on 32 vCPUs (AMD EPYC).", "TASK single point with a search for lower states in our DFT code, 2 runs (270 atoms): 16 to 17 s each on one H100.", "TASK single point with a search for lower states in our DFT code (270 atoms): 145 s on 16 vCPUs (AMD EPYC)."]}